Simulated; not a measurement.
{"formula": "ScAg2Al", "space_group": "Fm-3m", "property": "dilute substitutional solute", "of": {"solute": "Ni"}, "method": {"name": "r²SCAN supercell, relaxed in a fixed cell and corrected for its strain", "program": "dft", "known_error": "In pure non-magnetic metals, plain r²SCAN missed 22 measured heats of solution by 0.13 eV on average and up to 0.5, 32 changes of volume by 0.6 Å³ and up to 3.8, with transition metals' the worst, and 18 bindings with a vacancy by 0.07 eV and up to 0.2, and all three heats at saturation were 0.3 to 0.7 eV too high; no compound was checked."}, "notes": ["One atom of Ni took the place of one of Ag or Al or Sc in a supercell of 48 atoms that repeats every 9.3 Å, and the atoms were relaxed in the fixed cell. Each of three unlike sites was calculated."], "values": {"replaces": "Ag", "heat_of_solution_from_its_element_eV": -0.3, "chemical_potential_of_the_replaced_atom_for_that_heat_from_its_element_eV": -0.07, "heat_of_solution_at_saturation_eV": 0.8, "change_of_volume_Å3_per_solute_atom": -7.6}, "structure": {"cell": {"a": 6.559}, "sites": [["Sc", "4a", 0, 0, 0], ["Ag", "8c", 0.25, 0.25, 0.25], ["Al", "4b", 0.5, 0.5, 0.5]], "relaxed_in": "r²SCAN", "starting_structure": "a measured one from the Crystallography Open Database"}, "ground_state": {"method": "r²SCAN", "program": "dft", "energy_above_hull_meV_per_atom": 0, "magnetic_order": "none"}, "notes_on_the_results": {"notes": ["Its heat of solution on Ag is −0.30 eV, counted from ferromagnetic fcc Ni (space group Fm-3m), so dissolving it gives off heat. That is for the growth of the host that favours the solute most, with a chemical potential, counted from the element at 0 K, of −0.07 eV for Ag, in equilibrium with solid ScAg₂ from the Materials Project and solid Sc₂AgAl₃ from our own calculations. The heat would be 0.98 eV on Al and 1.21 eV on Sc, in the growth that favours each. So those differences needn't be site preferences. The Ni prefers the site of Ag to that of Al by 1.28 eV where the host is grown poorest in Ag, the site of Ag to that of Al by 1.24 eV where it is poorest in Al, and the site of Ag to that of Al by 1.33 eV where it is poorest in Sc. At saturation the heat on Ag is 0.80 eV, with chemical potentials, counted from the elements at 0 K, of −1.07 eV for Ni and −0.03 eV for Ag, in equilibrium with solid ScAg₄ from the Materials Project, solid ScNiAl₂ from the Materials Project and solid ScAg₂ from the Materials Project. The higher the heat at saturation, the less dissolves.", "With the Ni on Ag, relaxing moves the nearest atoms: 4 Sc by 0.15 Å inwards; 4 Al by 0.10 Å inwards; 6 Ag by 0.05 Å outwards. The Ni stays on the site, and as nearest neighbours has 4 Sc at 2.69 Å, 4 Al at 2.74 Å and 6 Ag at 3.33 Å. By the cell's stress and the host's bulk modulus, each atom of Ni would shrink the crystal by 7.6 Å³, or 43% of a mean atom's volume. For the fixed cell's strain, 0.01 eV has been taken off its energy there. The Ni has next to no moment.", "On Al the Ni would change the volume by −4.6 Å³, and has 8 Ag at 2.84 Å and 6 Sc at 3.20 to 3.24 Å. On Sc it would change the volume by −9.3 Å³, and has 8 Ag at 2.66 Å and 6 Al at 3.34 Å.", "No site between the atoms was calculated. Each cell was relaxed again after the Ni had been pushed 0.3 Å off its place, so that no symmetry could hold it. That gained no more than 0.02 eV. A lower form may still have been missed. Zero-point motion and the entropy of vibrations are left out."]}, "run_times": {"this_property": ["Choice of a supercell: 2 s on 16 vCPUs (Intel Xeon).", "r²SCAN single point (4 atoms, 2,304 k-points): 54 s on 4 vCPUs (Intel Xeon 6975P-C).", "r²SCAN single point, 8 runs: from 18 s (4 atoms, 2,304 k-points) to 1.8 min (48 atoms, 192 k-points) on 16 vCPUs, summing to 8.1 min.", "r²SCAN relaxation in a fixed cell, 14 runs (48 atoms, 18 k-points): from 20 s (4 steps) to 2.8 min (spin-polarised, 5 steps) on 16 vCPUs, summing to 14 min.", "Together these used 5.9 vCPU-hours.", "Its runs, timed or not, include those on the perfect crystal, but not any shared ones behind its elements' energies and its competing phases."]}}